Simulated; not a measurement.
{"material": "amorphous Al₂O₃", "defect": "Si in place of O", "method": "These results are calculated by density functional theory, in the hybrid HSE06 unless a key names another functional. The film is modelled by 6 periodic cells, with no surface, which were chosen from 8 for a low energy and a wide gap. First the learned potential PET-MAD-S 1.6 quenched them from the melt at about 60 K/ps, with springs to keep hot anions from pairing. r²SCAN then aged each by keeping whichever of over 100 local disturbances lowered it, and r²SCAN+rVV10 relaxed it to zero stress. Plain r²SCAN then relaxed its atoms once more. Each site is a random O atom of a cell. The film only relaxes about the defect, and isn't melted or annealed with it, so an impurity that was there during growth may be bonded otherwise. Our plane-wave PAW DFT code relaxed each charge at fixed volume and spin, first in r²SCAN (500 eV) from distorted starts and from the neighbouring charges' structures, and then in HSE06 (450 eV) from the best of those, at the k-point (¼, ¼, ¼), with Γ too for the band edges. Spin–orbit coupling and zero-point motion are left out. Charged cells have Kumagai and Oba's correction, and vertical levels that of Gake et al., both in our own code, with the film's dielectric constants from perturbation theory in r²SCAN, at Γ in one to three of its cells.", "known_error": "In our tests, mostly on vacancies, H and main-group guests in oxides and nitrides, a site's thermodynamic level in HSE06 moved by 0.05 eV in VASP at the same structures (root mean square), by 0.2 in a cell four times as large, and by 0.2 with 60% more starts, which moved a mean of six sites by 0.1. Most hardly moved, and a few by 1 eV or more. Those starts moved HSE06's vertical levels by 0.4 eV, and formation energies in both HSE06 and r²SCAN by 0.2, apart from two sites in Si₃N₄. Where we compared them, HSE06's gaps of such cells lay from about 1.5 eV under measured ones (SiO₂ and AlN) to about 1 over (Nb₂O₅), so whether a level near an edge is in a real film's gap isn't settled.", "check_against_measurements": "In HSE06, eleven vertical levels in amorphous oxides were 0.9 eV from measured absorption, photoemission and detrapping energies (root mean square), which misses our bar of 0.6, though an absorption also has the attraction that these leave out. The error in a change was 1.2 eV, against 2.1 for predicting none. HSE06's thermodynamic levels in two silicate glasses failed against redox potentials in melts: under 80% of pairs were in order, and changes were worse than predicting none. A melt compensates each charge and these cells don't, and the errors follow the defect's charge, by about 1 eV for each unit.", "definitions": "A level is the Fermi level at which two relaxed charges are equal in energy, whatever barrier lies between them. A vertical level keeps the atoms of its first charge, and has no attraction between electron and hole. Each method's edges are its own highest filled and lowest empty levels of the same cell with nothing added. They can be tail states, and they and the film's own traps can lie on the miscoordinated atoms that a fast quench leaves. U is the level at which a charge gains an electron less that at which it loses one. It is given only at sites where every carrier is on or beside the defect, so its mean needn't be the difference of the mean levels. A carrier counts as spread if under about half of it lies in a sphere of 15 atoms' volume. So small a cell can't hold a shallow, hydrogen-like state. A state with no unpaired electron is spin-restricted. Each method has its own state of each charge, which is the lowest that it found, except that one with a spread carrier has to be 0.7 eV lower to count, and one with a carrier trapped elsewhere 0.5 eV. Charges that weren't tried can be lower, as the film itself can trap further carriers. A bond is any contact within 0.45 Å of the covalent radii's sum that no third atom bridges at over 80°. Formation energies have the Fermi level at the method's own valence edge, and exchange atoms with Si and O₂ molecules. They leave out what the glass itself gained, where undoing the defect shows a gain. An atom's spin or share is that in its Voronoi cell.", "charges_tried": ["+2", "+1", "0", "−1", "−2"], "site": "3 of 6", "place_angstrom": [0.61, 4.18, 2.72], "bonds_of_the_O_that_was_there_in_r2scan": "Al at 1.77, Al at 1.84, Al at 1.92 Å", "the_host_cells_atoms_by_number_of_bonds_in_r2scan": {"Al": {"4": 24, "5": 19, "6": 1}, "O": {"2": 4, "3": 59, "4": 3}}, "structure_before_relaxing_made_from_the_r2scan_host": {"lattice_angstrom": [[10.36, -0.039, 0.271], [-0.034, 10.699, -0.003], [0.277, 0.0, 10.578]], "positions_angstrom": {"Al1": [6.64, 3.49, 2.89], "Al2": [4.87, 0.6, 7.61], "Al3": [2.27, 4.06, 1.76], "Al4": [3.29, 3.56, 9.6], "Al5": [0.26, 8.84, 6.88], "Al6": [3.86, 2.22, 3.16], "Al7": [3.17, 7.87, 3.93], "Al8": [5.97, -0.2, 2.23], "Al9": [10.06, 8.43, 10.14], "Al10": [8.07, 2.17, 9.55], "Al11": [4.71, -0.04, 4.65], "Al12": [8.14, 10.13, 8.16], "Al13": [0.46, 6.26, 5.13], "Al14": [3.46, 5.35, 4.43], "Al15": [5.37, 5.02, 0.51], "Al16": [1.55, 4.8, 7.58], "Al17": [7.13, 4.72, 5.48], "Al18": [10.1, 0.79, 10.67], "Al19": [1.89, 7.46, 0.78], "Al20": [8.29, 7.27, 4.02], "Al21": [7.85, 9.95, 4.78], "Al22": [5.95, 6.98, 3.01], "Al23": [2.87, 0.37, 9.79], "Al24": [0.23, 5.87, 2.11], "Al25": [1.54, 1.74, 7.71], "Al26": [4.91, 2.13, 0.48], "Al27": [2.73, 7.64, 8.69], "Al28": [7.89, 6.03, 0.9], "Al29": [6.01, 8.45, 6.64], "Al30": [8.56, 1.35, 2.71], "Al31": [9.77, 3.57, 4.16], "Al32": [2.48, 9.98, 6.29], "Al33": [5.62, 10.11, 9.77], "Al34": [0.95, 1.42, 2.79], "Al35": [4.57, 7.96, 0.97], "Al36": [2.71, 10.08, 2.18], "Al37": [9.54, 3.67, 7.27], "Al38": [4.51, 5.61, 7.4], "Al39": [10.14, 9.27, 2.44], "Al40": [4.81, 3.06, 5.75], "Al41": [7.15, 7.49, 9.43], "Al42": [9.93, 0.85, 5.75], "Al43": [10.46, 4.06, 10.46], "Al44": [6.22, 3.58, 8.28], "O45": [9.73, 6.1, 3.99], "O46": [8.01, 3.18, 8.09], "O47": [0.76, 10.31, 5.93], "O48": [9.71, 9.16, 8.56], "O49": [5.12, 10.07, 6.33], "O50": [7.03, 6.0, 4.34], "O51": [5.39, 2.39, 2.24], "O52": [5.5, 8.72, 2.36], "O53": [8.98, 8.91, 3.73], "O54": [2.1, 6.56, 4.51], "O55": [1.24, 0.91, 9.28], "O56": [1.8, 3.81, 10.6], "O57": [6.08, 3.57, 4.6], "O58": [1.96, 5.85, 1.54], "O59": [8.75, 4.0, 5.64], "O60": [3.99, 3.88, 0.65], "O61": [2.33, 10.07, 0.54], "O62": [8.89, 0.64, 4.27], "O63": [9.52, 5.29, 1.0], "O64": [4.83, 7.33, 7.3], "O65": [8.72, 0.54, 9.47], "O66": [9.81, 9.76, 0.74], "O67": [3.24, 9.4, 4.8], "O68": [7.5, 0.5, 1.72], "O69": [6.82, 5.84, 10.0], "O70": [4.52, 6.76, 4.11], "O71": [6.48, 0.24, 8.48], "O72": [6.27, 4.9, 6.99], "O73": [6.35, -0.06, 4.04], "O74": [3.4, 4.04, 3.31], "O75": [10.36, 2.04, 7.15], "O76": [5.26, 6.37, 12.15], "O77": [8.5, 10.51, 6.46], "O78": [2.94, 0.8, 7.09], "O79": [3.82, 1.87, 9.85], "O80": [7.62, 7.09, 2.31], "O81": [2.41, 2.12, 2.14], "O82": [4.13, 1.72, 4.85], "O83": [1.13, 10.33, 2.92], "O84": [2.72, 6.01, 7.96], "O85": [10.08, 7.45, 6.29], "O86": [6.79, 4.61, 1.56], "O87": [3.88, 4.59, 5.97], "O88": [6.04, 8.53, 10.32], "O89": [5.19, 0.34, 0.63], "O90": [4.09, 0.24, 2.92], "O91": [7.08, 8.35, 5.21], "O92": [0.41, 2.14, 4.32], "O93": [2.04, 8.68, 7.39], "O94": [2.98, 8.29, 2.2], "O95": [10.09, 1.34, 1.84], "O96": [8.33, 3.04, 3.17], "O97": [6.45, 2.78, 9.97], "O98": [4.09, 10.17, 8.88], "O99": [7.21, 8.49, 7.98], "O100": [10.36, 4.52, 8.72], "O101": [8.67, 7.4, 10.3], "O102": [3.35, 7.56, -0.3], "O103": [0.7, 4.76, 6.04], "O104": [5.34, 2.32, 7.24], "O105": [2.33, 3.29, 8.04], "O106": [1.25, 7.65, 9.76], "O107": [4.68, 4.48, 8.83], "O108": [9.48, 2.62, 10.47], "O109": [10.73, 7.66, 2.03], "Si110": [0.61, 4.18, 2.72]}}, "gap_in_hse06_ev": 5.53, "gap_in_r2scan_ev": 4.41, "levels": [{"charges": "+2/+1", "above_valence_edge_in_hse06_ev": 4.13, "below_conduction_edge_in_hse06_ev": 1.4, "above_valence_edge_in_r2scan_ev": 3.1}, {"charges": "+1/0", "above_valence_edge_in_hse06_ev": 3.51, "below_conduction_edge_in_hse06_ev": 2.02, "above_valence_edge_in_r2scan_ev": 2.7}, {"charges": "0/−1", "above_valence_edge_in_hse06_ev": 5.12, "below_conduction_edge_in_hse06_ev": 0.4, "above_valence_edge_in_r2scan_ev": 4.18}, {"charges": "−1/−2", "above_valence_edge_in_hse06_ev": 4.33, "below_conduction_edge_in_hse06_ev": 1.2, "above_valence_edge_in_r2scan_ev": 3.55}, {"charges": "+2/0", "above_valence_edge_in_hse06_ev": 3.82, "below_conduction_edge_in_hse06_ev": 1.71, "above_valence_edge_in_r2scan_ev": 2.9}, {"charges": "0/−2", "above_valence_edge_in_hse06_ev": 4.72, "below_conduction_edge_in_hse06_ev": 0.8, "above_valence_edge_in_r2scan_ev": 3.86}], "vertical_levels": [{"from_charge": "+1", "to_charge": "+2", "above_valence_edge_in_hse06_ev": 1.67, "below_conduction_edge_in_hse06_ev": 3.86}, {"from_charge": "+1", "to_charge": "0", "above_valence_edge_in_hse06_ev": 4.89, "below_conduction_edge_in_hse06_ev": 0.63}, {"from_charge": "0", "to_charge": "+1", "above_valence_edge_in_hse06_ev": 2.18, "below_conduction_edge_in_hse06_ev": 3.35}, {"from_charge": "−1", "to_charge": "0", "above_valence_edge_in_hse06_ev": 3.52, "below_conduction_edge_in_hse06_ev": 2.0}, {"from_charge": "−1", "to_charge": "−2", "above_valence_edge_in_hse06_ev": 6.39, "below_conduction_edge_in_hse06_ev": -0.86, "notes_on_hse06": ["Here it lies within the conduction band."]}, {"from_charge": "−2", "to_charge": "−1", "above_valence_edge_in_hse06_ev": 2.71, "below_conduction_edge_in_hse06_ev": 2.81}], "u_by_charge_in_hse06_ev": {"+1": -0.62, "0": 1.61, "−1": -0.79}, "states_in_hse06": [{"charge": "+2", "unpaired_electrons": 0, "carriers": "on or beside the defect", "lowest_of_the_charges_tried_at_fermi_levels": "below 3.82 eV", "formation_energy_in_r2scan_ev": 3.65, "correction_included_in_hse06_ev": 0.79, "bonds_of_the_added_Si": "O at 1.73, O at 1.89, Al at 2.51, Al at 2.61 Å", "new_bonds_between_anions": ["O92–Si110 at 1.73 Å", "O103–Si110 at 1.89 Å"], "other_minima": [{"uncorrected_energy_over_this_in_hse06_ev": 0.14, "unpaired_electrons": 0}], "unpaired_electrons_tried_in_either_method": [0, 2], "starts": {"HSE06": 2, "r²SCAN": 17}, "largest_force_ev_per_angstrom": 0.022, "relaxed_positions_of_atoms_that_moved_over_0.15_angstrom": {"Al1": [6.42, 3.62, 2.95], "Al3": [2.64, 4.04, 1.7], "Al8": [6.08, -0.11, 2.16], "Al9": [10.02, 8.56, 10.07], "Al14": [3.27, 5.15, 4.33], "Al15": [5.42, 5.02, 0.37], "Al17": [7.07, 4.61, 5.71], "Al19": [1.89, 8.21, 0.53], "Al22": [5.82, 7.12, 2.75], "Al24": [0.35, 6.15, 2.0], "Al27": [2.81, 7.68, 8.51], "Al30": [8.58, 1.56, 2.74], "Al31": [9.1, 4.37, 4.16], "Al35": [4.55, 8.02, 0.8], "Al36": [2.77, 10.02, 2.34], "Al37": [9.43, 3.55, 7.43], "O45": [9.9, 6.19, 3.88], "O50": [7.64, 5.64, 4.47], "O51": [5.5, 2.26, 2.23], "O52": [5.49, 8.81, 2.19], "O54": [2.21, 6.66, 4.67], "O56": [1.86, 3.94, 10.64], "O58": [1.93, 5.53, 2.15], "O59": [8.68, 3.92, 5.89], "O62": [9.07, 0.76, 4.23], "O67": [3.27, 9.42, 4.64], "O68": [7.65, 0.57, 1.73], "O69": [6.97, 5.82, 9.96], "O70": [4.62, 6.67, 3.99], "O72": [6.2, 4.97, 7.13], "O74": [3.99, 4.01, 3.18], "O76": [5.23, 6.43, 11.91], "O81": [2.4, 2.27, 2.27], "O92": [0.91, 2.01, 4.54], "O93": [2.06, 8.64, 7.21], "O95": [10.15, 1.52, 1.88], "O96": [8.16, 3.21, 3.17], "O102": [3.3, 7.68, -0.41], "O106": [1.27, 7.94, 9.59], "O109": [10.85, 7.82, 1.89], "Si110": [1.09, 3.73, 4.44]}}, {"charge": "+1", "unpaired_electrons": 1, "carriers": "on or beside the defect", "formation_energy_in_r2scan_ev": 6.74, "correction_included_in_hse06_ev": 0.3, "bonds_of_the_added_Si": "O at 1.73, Al at 2.35, Al at 2.67 Å", "new_bonds_between_anions": ["O92–Si110 at 1.73 Å"], "atoms_with_most_spin": [{"atom": "Si110", "spin": 0.47}, {"atom": "Al3", "spin": 0.11, "from_the_added_atom_angstrom": 2.9, "bonds": "O at 1.85, O at 1.85, O at 1.90, O at 1.93, O at 1.95 Å"}], "other_minima": [{"uncorrected_energy_over_this_in_hse06_ev": 0.72, "unpaired_electrons": 1}], "unpaired_electrons_tried_in_either_method": [1, 3], "starts": {"HSE06": 2, "r²SCAN": 26}, "largest_force_ev_per_angstrom": 0.017, "relaxed_positions_of_atoms_that_moved_over_0.15_angstrom": {"Al1": [6.45, 3.55, 2.9], "Al3": [2.53, 4.03, 1.68], "Al14": [3.26, 5.18, 4.39], "Al16": [1.46, 4.86, 7.76], "Al17": [6.9, 4.86, 5.57], "Al20": [8.19, 7.42, 4.08], "Al24": [0.16, 6.03, 2.07], "Al31": [9.23, 4.1, 4.19], "Al34": [1.06, 1.3, 2.7], "Al37": [9.46, 3.8, 7.32], "O45": [9.68, 5.96, 3.95], "O58": [1.86, 5.76, 1.66], "O59": [8.52, 4.24, 5.8], "O62": [9.03, 0.84, 4.31], "O63": [9.49, 5.19, 1.14], "O70": [4.44, 6.63, 4.06], "O72": [6.18, 5.01, 7.1], "O74": [3.78, 4.02, 3.15], "O75": [10.38, 2.17, 7.08], "O85": [9.96, 7.65, 6.03], "O92": [1.06, 1.86, 4.38], "O96": [8.17, 3.15, 3.15], "O100": [10.31, 4.49, 8.9], "O103": [0.46, 5.03, 6.34], "Si110": [1.13, 3.57, 4.19]}}, {"charge": "0", "unpaired_electrons": 0, "carriers": "on or beside the defect", "lowest_of_the_charges_tried_at_fermi_levels": "above 3.82 eV and below 4.72 eV", "formation_energy_in_r2scan_ev": 9.44, "bonds_of_the_added_Si": "O at 1.79, Al at 2.30, Al at 2.57, Al at 2.63 Å", "new_bonds_between_anions": ["O92–Si110 at 1.79 Å"], "unpaired_electrons_tried_in_either_method": [0, 2], "starts": {"HSE06": 1, "r²SCAN": 27}, "largest_force_ev_per_angstrom": 0.042, "relaxed_positions_of_atoms_that_moved_over_0.15_angstrom": {"Al1": [6.43, 3.55, 2.9], "Al3": [2.43, 3.98, 1.75], "Al6": [3.97, 2.09, 3.14], "Al14": [3.21, 5.17, 4.38], "Al16": [1.44, 4.87, 7.81], "Al17": [6.9, 4.86, 5.57], "Al20": [8.22, 7.41, 4.07], "Al24": [0.18, 6.03, 2.05], "Al31": [9.22, 4.13, 4.17], "Al34": [1.1, 1.37, 2.67], "Al37": [9.47, 3.81, 7.33], "Al42": [10.1, 0.94, 5.73], "Al43": [10.43, 3.94, 10.63], "O51": [5.48, 2.24, 2.2], "O59": [8.52, 4.24, 5.79], "O62": [9.04, 0.85, 4.3], "O63": [9.48, 5.2, 1.14], "O70": [4.43, 6.61, 4.03], "O72": [6.17, 4.99, 7.11], "O74": [3.81, 3.95, 3.21], "O75": [10.39, 2.18, 7.07], "O81": [2.63, 1.93, 1.99], "O85": [9.99, 7.63, 5.98], "O92": [1.07, 1.92, 4.34], "O96": [8.15, 3.15, 3.14], "O100": [10.3, 4.44, 8.95], "O103": [0.41, 5.09, 6.45], "O108": [9.38, 2.56, 10.58], "Si110": [1.1, 3.67, 3.93]}}, {"charge": "−1", "unpaired_electrons": 1, "carriers": "on or beside the defect", "formation_energy_in_r2scan_ev": 13.62, "correction_included_in_hse06_ev": 0.11, "bonds_of_the_added_Si": "O at 2.09, Al at 2.28, Al at 2.48, Al at 2.59 Å", "atoms_with_most_spin": [{"atom": "Si110", "spin": 0.31}, {"atom": "Al24", "spin": 0.2, "from_the_added_atom_angstrom": 2.8, "bonds": "O at 1.80, O at 1.82, O at 1.84, O at 1.93 Å"}, {"atom": "O92", "spin": 0.16, "from_the_added_atom_angstrom": 2.1, "bonds": "Al at 1.75, Al at 1.86, Si at 2.09 Å"}], "unpaired_electrons_tried_in_either_method": [1], "starts": {"HSE06": 2, "r²SCAN": 26}, "largest_force_ev_per_angstrom": 0.032, "relaxed_positions_of_atoms_that_moved_over_0.15_angstrom": {"Al1": [6.42, 3.52, 2.89], "Al3": [2.47, 4.17, 1.67], "Al6": [3.93, 2.04, 3.13], "Al14": [3.16, 5.19, 4.33], "Al16": [1.45, 4.84, 7.76], "Al17": [6.9, 4.82, 5.53], "Al19": [1.93, 7.62, 0.78], "Al20": [8.17, 7.37, 4.03], "Al22": [5.86, 6.86, 2.94], "Al31": [9.23, 4.15, 4.11], "Al36": [2.77, 10.25, 2.06], "Al42": [10.14, 0.93, 5.72], "Al43": [10.46, 3.98, 10.61], "O45": [9.56, 6.08, 3.98], "O51": [5.45, 2.23, 2.19], "O54": [2.02, 6.72, 4.55], "O59": [8.53, 4.2, 5.76], "O61": [2.3, 9.93, 0.43], "O62": [9.03, 0.82, 4.31], "O63": [9.53, 5.22, 1.14], "O70": [4.37, 6.6, 3.96], "O74": [3.79, 3.92, 3.15], "O81": [2.66, 1.53, 1.99], "O85": [10.02, 7.57, 6.14], "O90": [4.28, 0.06, 2.96], "O92": [1.1, 1.82, 4.45], "O96": [8.13, 3.14, 3.14], "O100": [10.31, 4.47, 8.92], "O103": [0.45, 4.99, 6.36], "Si110": [1.1, 3.76, 3.69]}}, {"charge": "−2", "unpaired_electrons": 0, "lowest_of_the_charges_tried_at_fermi_levels": "above 4.72 eV", "formation_energy_in_r2scan_ev": 17.17, "correction_included_in_hse06_ev": 0.6, "bonds_of_the_added_Si": "Al at 2.30, Al at 2.43, Al at 2.46, Al at 2.64, Al at 2.69, Al at 2.72 Å", "other_minima": [{"uncorrected_energy_over_this_in_hse06_ev": 0.23, "unpaired_electrons": 0}], "unpaired_electrons_tried_in_either_method": [0], "starts": {"HSE06": 2, "r²SCAN": 12}, "largest_force_ev_per_angstrom": 0.022, "relaxed_positions_of_atoms_that_moved_over_0.15_angstrom": {"Al1": [6.39, 3.58, 3.04], "Al3": [2.44, 4.6, 1.24], "Al4": [3.35, 3.49, 9.46], "Al6": [3.78, 2.5, 3.09], "Al19": [1.91, 7.98, 0.68], "Al24": [0.35, 6.13, 2.04], "Al26": [4.95, 1.98, 0.49], "Al34": [1.03, 1.56, 2.82], "Al36": [2.72, 10.33, 2.16], "Al39": [10.09, 9.41, 2.5], "O52": [5.66, 8.61, 2.29], "O54": [2.15, 6.79, 4.65], "O56": [1.86, 3.91, 10.4], "O57": [6.35, 3.3, 4.87], "O58": [1.91, 6.22, 1.08], "O61": [2.2, 9.95, 0.52], "O74": [4.55, 4.15, 3.44], "O81": [2.66, 1.5, 2.06], "O90": [4.3, -0.07, 2.91], "O92": [0.27, 2.05, 4.4], "O102": [3.41, 7.78, -0.39], "O103": [0.67, 4.84, 6.19], "O106": [1.28, 7.88, 9.66], "O109": [10.73, 7.87, 1.98], "Si110": [1.6, 4.08, 3.32]}}]}